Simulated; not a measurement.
{"formula": "BaNiAuSn2", "space_group": "P4/nmm", "property": "relaxed structure and formation energy", "method": {"name": "r²SCAN", "program": "dft", "known_error": "On alloys and other crystals with few anions or none in our tests, it missed measured formation enthalpies by 0.05 eV per atom and volumes by 1.5% on average. Its competing phases and elements may have used any of our builds. Put on one zero, their energies agreed within 0.13 meV per atom in nine of ten, but about one magnetic run in fifty ended in another state."}, "notes": ["A learned potential took the relaxation's first steps, and DFT finished it. No distortion of lower symmetry was looked for, except any that an order of spins or orbitals brings, so the crystal may be unstable against one.", "The values with spin–orbit coupling rest on a further run, with no atom moved. All the others leave it out.", "The hull is built from a list of measured and predicted phases of these elements, in the same method. Most of those were relaxed by a learned potential and then loosely by DFT, which in a few left the potential's cell as it was.", "In our tests the cohesive energies of 22 transition metals missed by 0.4 eV per atom on average, and a compound carries its elements' errors in proportion.", "The states at the Fermi level are averaged over about 0.1 eV.", "A label such as Sn1 counts that element's sites, in the structure's order.", "Our list of phases has no other structure of this formula, so none was compared.", "r²SCAN puts grey tin, the reference for Sn, about 0.1 eV per atom too far below white tin, the metal (against the real difference in Mehl et al., arXiv:2010.07168). So a metal's formation energy can be about 0.1 eV too high for each Sn atom, as our fit to measured intermetallics also finds, with a wide scatter. That changes its energy above the hull only where elemental Sn is a competing phase."], "structure": {"origin_choice": 2, "cell": {"a": 4.744, "c": 10.603}, "sites": [["Ba", "2c", 0.25, 0.25, 0.2476], ["Ni", "2c", 0.25, 0.25, 0.6108], ["Au", "2a", 0.75, 0.25, 0], ["Sn", "2b", 0.75, 0.25, 0.5], ["Sn", "2c", 0.25, 0.25, 0.8546]], "relaxed_in": "r²SCAN", "before_relaxation": {"source": "a calculated one from the Open Quantum Materials Database", "space_group": "P4/nmm", "origin_choice": 2, "cell": {"a": 4.788, "c": 10.69}, "sites": [["Ba", "2c", 0.25, 0.25, 0.2484], ["Ni", "2c", 0.25, 0.25, 0.6115], ["Au", "2a", 0.75, 0.25, 0], ["Sn", "2b", 0.75, 0.25, 0.5], ["Sn", "2c", 0.25, 0.25, 0.854]]}}, "values": {"formation_energy_eV_per_atom": -0.507, "energy_above_hull_meV_per_atom": 70, "cohesive_energy_eV_per_atom": 3.83, "band_gap_eV": 0.0, "states_at_fermi_level_per_eV_per_atom": 0.52, "unenhanced_sommerfeld_coefficient_mJ_per_K2_per_mol_of_atoms": 1.22, "density_g_per_cm3": 8.77, "volume_Å3_per_atom": 23.86, "magnetic_order": "none", "formation_energy_with_spin_orbit_eV_per_atom": -0.509, "band_gap_with_spin_orbit_eV": 0.0, "states_at_fermi_level_with_spin_orbit_per_eV_per_atom": 0.51, "dimensions_of_bonding": 3, "is_polar": false, "nearest_neighbours_Å": {"Ni–Sn": 2.58, "Au–Sn": 2.83, "Ba–Sn": 3.52}, "neighbours": {"Ba": "8 Sn (4 at 3.52 and 4 at 3.58 Å), 4 Au at 3.54 Å and 5 Ni (4 at 3.67 and 1 at 3.85 Å) [1 more Sn at 4.17 Å]", "Ni": "5 Sn (1 at 2.58 and 4 at 2.65 Å) and 5 Ba (4 at 3.67 and 1 at 3.85 Å)", "Au": "4 Sn at 2.83 Å, 4 Au at 3.35 Å and 4 Ba at 3.54 Å", "Sn1": "4 Ni at 2.65 Å, 4 Sn at 3.35 Å and 4 Ba at 3.58 Å", "Sn2": "1 Ni at 2.58 Å, 4 Au at 2.83 Å and 4 Ba at 3.52 Å [1 more Ba at 4.17 Å]"}, "lowest_mixture_of_other_formulas": [{"formula": "BaAuSn", "space_group": "Imm2", "share_of_atoms": 0.5, "formation_energy_eV_per_atom": -0.807, "structure_is_from": "OQMD"}, {"formula": "Ni6Sn5", "space_group": "C2/c", "share_of_atoms": 0.367, "formation_energy_eV_per_atom": -0.226, "structure_is_from": "our own calculations"}, {"formula": "BaAuSn2", "space_group": "Cmcm", "share_of_atoms": 0.133, "formation_energy_eV_per_atom": -0.675, "structure_is_by_analogy": true}], "energy_above_that_mixture_meV_per_atom": 70}, "notes_on_the_results": {"notes": ["The formation energy is relative to bcc Ba, ferromagnetic fcc Ni, fcc Au and grey Sn.", "No lower state came from starting with parallel or opposed spins."]}, "run_times": {"relaxation_and_ground_state": ["The learned potential PET-OMat, first guess at the structure, which DFT may not use (10 atoms): 8 s on 4 vCPUs (Intel Xeon).", "r²SCAN single point, 9 runs: from 7 s (10 atoms, 128 k-points, light settings) to 41 s (20 atoms, 64 k-points, spin-polarised, light settings) on 4 vCPUs (AMD EPYC), summing to 3.2 min.", "r²SCAN single point, 2 runs (20 atoms, 64 k-points, spin-polarised, light settings): 13 to 26 s each on 16 vCPUs (AMD EPYC).", "r²SCAN relaxation, 2 runs (10 atoms, 5 steps): 11 s (192 k-points) and 15 s (384 k-points) on 16 vCPUs (AMD EPYC).", "r²SCAN single point with band energies (10 atoms, 196 k-points, bands at 121 k-points): 15 s on 16 vCPUs (AMD EPYC).", "r²SCAN single point with density of states (10 atoms, 72 k-points, 576-point k-mesh for the density of states): 25 s on 4 vCPUs (AMD EPYC).", "r²SCAN+SOC single point with density of states (10 atoms, 72 k-points, 576-point k-mesh for the density of states): 19 s on 16 vCPUs (AMD EPYC).", "Together these used 41 vCPU-minutes."]}}